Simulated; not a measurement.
{"formula": "Y3AsO7", "space_group": "Cmcm", "property": "refractive index and optical absorption", "method": {"name": "r²SCAN by independent particles, moved to HSE06's gap, without excitons, local fields, phonons or spin–orbit coupling", "program": "dft", "known_error": "In our tests on 54 crystals with direct gaps over 1.2 eV, it missed the refractive index measured below the gap by 3% on average, while Abbe numbers were about a quarter too high, and absorption near the edge was often only half the measured."}, "notes": ["The remaining notes are on the crystal's structure and ground state.", "The gap in r²SCAN is typically 20 to 30% too narrow, by our tests."], "structure": {"cell": {"a": 7.271, "b": 10.278, "c": 7.287}, "sites": [["Y", "4a", 0, 0, 0], ["Y", "8g", 0.2334, 0.2683, 0.25], ["As", "4b", 0, 0.5, 0], ["O", "4c", 0, 0.1363, 0.25], ["O", "4c", 0, 0.4428, 0.25], ["O", "4c", 0, 0.8704, 0.25], ["O", "16h", 0.183, 0.3795, 0.5289]], "relaxed_in": "r²SCAN", "starting_structure": "a guess, made by putting other elements into another crystal's structure, and relaxing or resizing it with learned potentials"}, "values": {"refractive_index_at_long_wavelengths": 1.94, "electronic_permittivity": 3.77, "refractive_index_at_589_nm": 1.97, "refractive_index_at_589_nm_by_polarisation": {"along a": 1.97, "along b": 1.97, "along c": 1.98}, "birefringence_at_long_wavelengths": 0.009, "birefringence_at_589_nm": 0.01, "abbe_number": 46, "onset_of_direct_absorption_at_1_per_μm_eV": 5.13, "onset_above_band_gap_eV": 0.53, "onset_of_direct_absorption_at_10_per_μm_eV": 5.72, "direct_absorption_at_589_nm_per_μm": 0, "efficiency_of_an_ideal_solar_cell_0.5_μm_thick_by_direct_absorption_percent": 0.0}, "ground_state": {"method": "r²SCAN", "program": "dft", "energy_above_hull_meV_per_atom": 33, "magnetic_order": "none"}, "notes_on_the_results": {"notes": ["Every transition is moved up by 1.10 eV, which makes the least direct gap 4.84 eV, as in HSE06. The band gap in HSE06 is 4.60 eV, and without phonons nothing is absorbed between the two.", "The transition across r²SCAN's least direct gap, at Γ, is forbidden or nearly so: its Kane energy 2|p|²/m is under 0.01 eV. The first transition at that point whose mean Kane energy is 1 eV or more lies 0.28 eV higher.", "Some polarisation reaches 1 per μm at 5.11 eV, and at 5.24 eV all of them do, a spread of 0.13 eV. By axis, it is first reached at 5.11 eV along a, 5.24 eV along b and 5.12 eV along c.", "Up to 12 eV, the mean ε₂, smoothed, has a peak of 6.5 at 10.9 eV.", "The onsets share the error of HSE06's gap. In our tests on crystals other than halides to which it gave 4 to 6 eV, HSE06 missed 14 measured band gaps by 0.4 eV on average, nearly always too narrow, and 28 edges of absorption by as much, either way."]}, "run_times": {"this_property": ["HSE06 single point with band energies (22 atoms, 3×3×3 k-mesh, bands at 5 k-points): 29 s on 16 vCPUs (AMD EPYC).", "r²SCAN single point with independent-particle optics, 2 runs (22 atoms, 60 k-points): 27 s (1 k-point for the optics, 67 empty bands) and 9.2 min (92 empty bands) on 4 vCPUs (AMD EPYC).", "Together these used 46 vCPU-minutes."]}}